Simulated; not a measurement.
{"material": "amorphous Ni₅₀B₄₀W₁₀", "nominal_atomic_percent": {"B": 40.0, "Ni": 50.0, "W": 10.0}, "how_its_cells_were_made": "The learned potential PET-MAD-S 1.6 cooled 6 melts of about 100 atoms (starting temperature 2900 to 3700 K) at 81 to 100 K/ps, with its pressure corrected to DFT's, to 45% of their starting temperature, and then to 300 K in a few ps. VASP, in r²SCAN at one k-point, without spin, then relaxed each glass's atoms and volume at 0 K. So fast a quench leaves more disorder than a real glass has, and the composition may really crystallise or unmix.", "cell": "Number 2 of 6. One cell's values scatter about the glass's.", "atoms_in_the_cell": {"B": 40, "Ni": 50, "W": 10}, "structure": {"method": "A learned potential's quench, relaxed in r²SCAN by VASP.", "cubic_cell_side_angstrom": 9.757, "positions_angstrom": {"B": [[5.85, 5.39, 1.72], [6.17, 2.44, 6.62], [6.71, 3.67, 5.54], [0.11, 3.81, 0.66], [6.84, 6.83, 6.92], [5.69, 1.26, 0.51], [0.27, 8.75, 8.47], [9.38, 4.12, 7.17], [4.32, 3.72, 9.03], [4.84, 7.37, 3.81], [3.4, 8.1, 3.14], [9.56, 9.54, 0.21], [9.24, 5.05, 3.34], [3.7, 1.75, 2.73], [4.62, 0.53, 1.76], [9.75, 1.04, 6.18], [0.23, 7.06, 8.08], [7.68, 8.25, 2.05], [2.95, 6.67, 6.96], [2.07, 6.3, 5.38], [6.78, 9.65, 4.69], [5.13, 8.05, 9.04], [8.31, 0.47, 5.33], [8.01, 6.81, 5.61], [3.25, 0.01, 5.64], [2.93, 3.23, 5.76], [1.59, 1.94, 8.57], [7.83, 9.46, 0.86], [5.12, 5.5, 3.54], [6.31, 8.39, 7.59], [0.64, 1.51, 2.74], [2.43, 9.12, 4.19], [7.23, 2.06, 8.34], [8.07, 6.11, 4.04], [3.16, 4.4, 2.74], [7.5, 5.3, 9.1], [7.77, 2.1, 2.82], [3.32, 1.02, 8.32], [2.21, 6.07, 9.7], [4.94, 4.02, 2.34]], "Ni": [[8.25, 2.48, 6.63], [8.47, 5.85, 7.43], [3.11, 2.93, 7.67], [6.7, 0.03, 8.98], [8.58, 3.49, 8.88], [0.15, 5.56, 9.35], [2.05, 2.87, 2.16], [6.77, 1.9, 4.63], [1.84, 3.77, 9.49], [7.04, 0.25, 2.73], [0.9, 7.71, 0.48], [0.95, 2.83, 6.62], [5.79, 6.26, 9.71], [9.35, 3.28, 2.42], [4.15, 9.61, 9.73], [9.33, 2.03, 4.41], [4.34, 1.72, 5.98], [3.21, 6.14, 3.62], [6.0, 8.03, 5.43], [6.54, 0.49, 6.6], [4.96, 6.83, 7.41], [3.5, 7.79, 5.39], [0.17, 6.67, 4.85], [3.7, 2.17, 0.49], [5.2, 1.9, 8.32], [1.8, 0.04, 9.26], [6.29, 5.63, 5.28], [7.82, 1.67, 0.78], [8.17, 5.06, 1.2], [1.15, 5.45, 6.99], [8.15, 8.31, 4.17], [4.24, 3.37, 4.11], [3.66, 5.1, 5.86], [9.44, 9.54, 2.22], [6.57, 6.82, 2.91], [3.0, 7.67, 8.67], [1.4, 7.96, 6.74], [0.54, 1.76, 0.64], [1.87, 0.6, 6.89], [3.81, 4.89, 0.91], [8.72, 4.54, 5.32], [9.07, 6.92, 2.39], [1.41, 7.77, 3.06], [4.32, 9.3, 7.29], [5.77, 8.42, 1.25], [0.48, 9.39, 4.8], [3.38, 5.28, 8.31], [3.26, 7.35, 1.28], [5.68, 2.13, 2.38], [9.45, 1.03, 8.23]], "W": [[6.99, 4.16, 3.34], [8.13, 7.58, 9.55], [4.65, 9.75, 3.91], [1.46, 4.31, 4.37], [2.19, 1.59, 4.42], [6.17, 3.61, 0.38], [1.3, 5.41, 1.89], [8.46, 8.53, 6.85], [6.05, 4.4, 7.62], [2.33, 0.1, 1.99]]}}, "density": {"method": "The volume that VASP's r²SCAN gave after the learned potential's quench.", "known_error": "Against 31 measured amorphous metals it was 3% high on average, and its root-mean-square error in a change was 9%.", "g_per_cm3": 9.31}, "resistivity": {"method": "Calculated by the Kubo–Greenwood formula, in r²SCAN without spin, by our plane-wave PAW DFT code, at 500 eV on a shifted 3×3×3 mesh. The formula's delta function is broadened to a half-width of 0.1 eV at 1/e of its height. The conductivity is averaged over the axes. The structure is VASP's relaxed one, with no thermal motion, so the temperature enters only by the Fermi function. Spin–orbit coupling, localisation beyond the cell, and a real sample's impurities, voids and surfaces are left out.", "known_error": "It narrowly missed our bar on 93 measured amorphous metals with under 40% of Mn, Fe and Co. It was about 10% low on average, and the root-mean-square error of the logarithm was 26% (32% among films), against 53% for one constant. By a split made afterwards, the 71 that are based on transition metals give 21% against 28%, with 83% of clearly different pairs in the right order, where our bar is 85%. All ten that measure over 300 µΩ cm came out at 0.4 to 0.7 of that. Only one of the 93 held nitrogen, and none was a boride or phosphide of an early transition metal.", "at_300_k_microohm_cm": 182.0, "at_other_broadenings_microohm_cm": {"0.05 eV": 192.0, "0.2 eV": 179.0, "0.4 eV": 171.0}, "notes_on_the_results": {"cautions": ["Among the checked alloys that were calculated at 100 to 200 µΩ cm, one constant did as well as this method (22%), so a small difference from another such alloy may not be real."]}}, "density_of_states": {"method": "Our sums over the same levels, in r²SCAN without spin, by our plane-wave PAW DFT code, each broadened by exp(−x²/s²) with s = 0.15 eV, and counting both spins.", "known_error": "It wasn't checked against measurements. A measured Sommerfeld coefficient is larger than the bare one, by the electrons' coupling to vibrations and spins.", "at_the_fermi_level_per_ev_and_atom": 0.43}, "run_times": ["r²SCAN ground state and Kubo–Greenwood sums in our DFT code (100 atoms): 108 s on 16 vCPUs (AMD EPYC)."]}